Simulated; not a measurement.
{"formula": "Y6ZnSi2S14", "space_group": "P3", "property": "refractive index and optical absorption", "method": {"name": "r²SCAN by independent particles, moved to HSE06's gap, without excitons, local fields, phonons or spin–orbit coupling", "program": "dft", "known_error": "In our tests on 54 crystals with direct gaps over 1.2 eV, it missed the refractive index measured below the gap by 3% on average, while Abbe numbers were about a quarter too high, and absorption near the edge was often only half the measured."}, "notes": ["The onsets share the error of HSE06's gap. In our tests on 150 semiconductors to which it gave 1 to 4 eV, HSE06 missed the measured gap by 0.3 eV on average, and was up to about 1 eV too narrow in ionic ones.", "Coordinates of k are in the reciprocal axes of the conventional cell.", "The remaining notes are on the crystal's structure and ground state.", "The gap in r²SCAN is typically 20 to 30% too narrow, by our tests."], "structure": {"cell": {"a": 9.836, "c": 5.692}, "sites": [["Y", "3d", 0.1312, 0.3576, 0], ["Y", "3d", 0.3572, 0.2266, 0.5037], ["Zn", "1a", 0, 0, 0.2734], ["Si", "1b", "1/3", "2/3", 0.4114], ["Si", "1c", "2/3", "1/3", 0.9192], ["S", "1b", "1/3", "2/3", 0.7804], ["S", "1c", "2/3", "1/3", 0.2875], ["S", "3d", 0.092, 0.2501, 0.5287], ["S", "3d", 0.1059, 0.5828, 0.2637], ["S", "3d", 0.2481, 0.1545, 0.0473], ["S", "3d", 0.5231, 0.1061, 0.7703]], "relaxed_in": "r²SCAN", "starting_structure": "a calculated one from the Materials Project"}, "values": {"refractive_index_at_long_wavelengths": 2.53, "electronic_permittivity": 6.4, "refractive_index_at_589_nm": 2.67, "refractive_index_at_589_nm_by_polarisation": {"across c": 2.67, "along c": 2.66}, "birefringence_at_long_wavelengths": 0.001, "birefringence_at_589_nm": 0.002, "abbe_number": 15, "onset_of_direct_absorption_at_1_per_μm_eV": 3.39, "onset_above_band_gap_eV": 0.3, "onset_of_direct_absorption_at_10_per_μm_eV": 3.74, "direct_absorption_at_589_nm_per_μm": 0, "efficiency_of_an_ideal_solar_cell_0.5_μm_thick_by_direct_absorption_percent": 2.0}, "ground_state": {"method": "r²SCAN", "program": "dft", "energy_above_hull_meV_per_atom": 8, "magnetic_order": "none"}, "notes_on_the_results": {"notes": ["Every transition is moved up by 0.59 eV, which makes the least direct gap 3.18 eV, as in HSE06. The band gap in HSE06 is 3.10 eV, and without phonons nothing is absorbed between the two.", "The transition across r²SCAN's least direct gap, at a point near k = (0.39, 0.2, 0.01), is weak: its Kane energy 2|p|²/m is 0.10 eV, as a mean over polarisations (0.15 across c and 0.00 along c). The first transition at that point whose mean Kane energy is 1 eV or more lies 0.93 eV higher.", "Some polarisation reaches 1 per μm at 3.27 eV, and at 3.63 eV all of them do, a spread of 0.35 eV. By axis, it is first reached at 3.27 eV across c and 3.63 eV along c.", "Up to 10 eV, the mean ε₂, smoothed, has a peak of 11 at 6.0 eV.", "Sunlight (AM1.5G) offers 1.4 mA/cm² above the band gap of 3.10 eV, of which a film 500 nm thick on a mirror, with no reflection at its front, absorbs 0.8 by direct transitions. With only the radiative loss of a perfect absorber with that gap, a film's efficiency would be 2.0%."]}, "run_times": {"this_property": ["HSE06 single point with band energies (23 atoms, 24 k-points, bands at 4 k-points): 92 s on 16 vCPUs (AMD EPYC).", "r²SCAN single point with independent-particle optics, 2 runs (23 atoms, 36 k-points): 49 s (1 k-point for the optics, 73 empty bands) and 10 min (121 empty bands) on 4 vCPUs (AMD EPYC).", "Together these used 69 vCPU-minutes."]}}